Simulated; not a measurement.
{"formula": "Ag4Mg2F9", "space_group": "C2/c", "property": "electric field gradients and quadrupole couplings", "method": {"name": "r²SCAN", "program": "dft", "known_error": "In our tests on 74 crystals, none a known magnet or with a U, 83 quadrupole couplings lay typically 10% from the measured ones, but small ones can be far off, and in four salts with nearly degenerate d orbitals Fe's Mössbauer splittings were mostly 1.6 to 3 times too large."}, "notes": ["The gradients are for atoms at rest. Vzz is the tensor's principal value of largest size. A coupling is the size of eQVzz/h, for the isotope's tabulated quadrupole moment Q (Stone, IAEA, INDC(NDS)-0833, 2021). A site's number counts its element's sites in the structure's order.", "The gradients are those of the magnetic state, whose order, uneven filling of the orbitals or slight distortion can give a site a gradient or an asymmetry that the structure's symmetry forbids. Where it makes a site's atoms differ, the largest is given. An NQR line leaves out the hyperfine field of that order, which would split it.", "The remaining notes are on the crystal's structure and ground state.", "Without a U, r²SCAN can turn an insulating oxide or halide with moments into a metal.", "r²SCAN can give a metal moments that are too large, or that the real one lacks, and can choose the wrong order."], "caution": "Some of these results are doubtful; see the notes after them.", "values": {"sites": {"Ag1": {"Vzz_1e21_V_per_m2": 5.27, "asymmetry": 0.47}, "Ag2": {"Vzz_1e21_V_per_m2": -3.43, "asymmetry": 0.16}, "Mg": {"Vzz_1e21_V_per_m2": -0.36, "asymmetry": 0.64, "Vzz_axis": "at 31° to its shortest bond (to F)", "isotope": "25Mg", "quadrupole_coupling_size_MHz": 1.72, "highest_NQR_line_MHz": 0.484}, "F1": {"Vzz_1e21_V_per_m2": -2.21, "asymmetry": 0.15}, "F2": {"Vzz_1e21_V_per_m2": 7.12, "asymmetry": 0.85}, "F3": {"Vzz_1e21_V_per_m2": -3.6, "asymmetry": 0.16}, "F4": {"Vzz_1e21_V_per_m2": -3.92, "asymmetry": 0.31}, "F5": {"Vzz_1e21_V_per_m2": -4.97, "asymmetry": 0.77}}}, "structure": {"cell": {"a": 10.009, "b": 5.7, "c": 14.678, "beta": 96.02}, "sites": [["Ag", "8f", 0.1641, 0.0164, 0.1923], ["Ag", "8f", 0.1761, 0.0302, 0.483], ["Mg", "8f", 0.0048, 0.4889, 0.8484], ["F", "4e", 0, 0.762, 0.25], ["F", "8f", 0.0013, 0.1997, 0.4058], ["F", "8f", 0.1278, 0.3776, 0.2562], ["F", "8f", 0.1399, 0.3296, 0.5997], ["F", "8f", 0.1601, 0.3583, 0.9223]], "relaxed_in": "r²SCAN", "starting_structure": "a calculated one from the Alexandria database"}, "ground_state": {"method": "r²SCAN", "program": "dft", "energy_above_hull_meV_per_atom": 70, "magnetic_order": "ferromagnetic", "kind_of_order_is_decided_in_this_method": false}, "notes_on_the_results": {"notes": ["At Ag1, Ag2, F1, F2, F3, F4 and F5, a coarser mesh of k-points may change the gradient by up to a quarter, or by 0.04 × 10²¹ V/m² where it is small.", "Where the asymmetry is near 1, Vzz's sign and axis say little.", "The remaining notes are on the crystal's structure and ground state.", "The magnetic order is undecided, since the lowest states are too close to rank with confidence.", "The ground state's Fermi level lies about 0.2 eV below a gap of about 2.0 eV, with 2 holes between them for every 30 atoms."]}, "run_times": {"this_property": ["r²SCAN single point with electric field gradients, 2 runs (30 atoms, spin-polarised): 74 s (128 k-points) and 1.9 min (243 k-points) on 16 vCPUs (AMD EPYC)."]}}